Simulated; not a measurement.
{"formula": "NaCaSiO3(OH)", "space_group": "P2_1", "property": "point defect", "of": {"defect": "O vacancy", "site": ["O", "2a", 0.2885, 0.6928, 0.2884]}, "method": {"name": "HSE06 supercell at one k-point, with the atoms held where r²SCAN left them after a search in PBEsol, and corrected for its size", "program": "VASP 6.6.1, with our DFT code for the band gap and the permittivities, and pydefect 0.10.1 for the correction", "known_error": "Seven anion vacancies' levels were 0.5 eV from measured ones on average."}, "notes": ["Only the nearest neighbours are listed, so longer bonds may be left out.", "The remaining notes are on the crystal's structure and ground state.", "The gap in r²SCAN is typically 20 to 30% too narrow, by our tests."], "caution": "Some of these results are doubtful; see the notes after them.", "values": {"host_band_gap_eV": 6.29, "stable_charges": [2, 0], "further_charges_may_be_stable": true, "transition_levels": [{"charges": "+2/0", "above_valence_band_eV": 2.26, "below_conduction_band_eV": 4.03}]}, "structure": {"cell": {"a": 5.4, "b": 7.033, "c": 5.453, "beta": 116.46}, "sites": [["Na", "2a", 0.1376, 0, 0.2572], ["Ca", "2a", 0.504, 0.2516, -0.007], ["H", "2a", 0.4603, 0.268, 0.4639], ["Si", "2a", 0.1566, 0.5116, 0.3737], ["O", "2a", 0.1755, 0.0024, 0.802], ["O", "2a", 0.2651, 0.5047, 0.7032], ["O", "2a", 0.2885, 0.6928, 0.2884], ["O", "2a", 0.2888, 0.315, 0.2948]], "relaxed_in": "r²SCAN", "starting_structure": "a measured one from the Crystallography Open Database"}, "ground_state": {"method": "r²SCAN", "program": "our DFT code", "energy_above_hull_meV_per_atom": 0, "magnetic_order": "none"}, "notes_on_the_results": {"notes": ["Charges from +2 to 0 were calculated, in a supercell of 96 atoms whose images lie 9.8 Å apart. There, at one mean-value k-point, away from Γ, VASP relaxed ten defect structures with PBEsol, and then, with r²SCAN, the best at each charge that the defect held. A relaxation stops, often at its first step in the second functional, once it is predicted to gain under 4 meV more in the first or 8 meV in the second, and that gain is counted. One that runs out of steps may have up to 50 meV left. The size correction (after Kumagai and Oba) uses a static permittivity of 6.8 to 12.1 by axis. Of three sites it is on the one that is lowest at a charge of +2, by 0.04 and 0.08 eV in PBEsol. Its other charges were started only there, and on another site its levels may differ. Of the four sites that O has, only three were calculated.", "VASP then ran HSE06 on three of the defect's structures and on the perfect cell, with the atoms held. Those are the states that were stable in r²SCAN or might become so, and the hybrid hasn't tested any other charge. The valence-band top is the perfect cell's highest level, moved by r²SCAN's step from its k-point to the true top, and the gap of 6.3 eV is HSE06's by our DFT code.", "As the Fermi level rises through the gap, the defect's charge goes from +2 to 0. (+2/0) lies 2.26 eV above the valence-band top and 4.03 eV below the conduction-band bottom. It takes more than one electron at once (negative U), and there the charge +1 lies 0.59 eV higher. No negative state was found to be stable in the gap.", "Counting from the valence-band top, the study from r²SCAN's energies, in the same gap, has (+2/0) at 2.16 eV.", "At a charge of +2, its nearest H (at first 1.52 Å away) moves by under 0.05 Å on average, and its nearest Si (at first 1.63 Å away) moves about 0.55 Å outwards. At a charge of 0, one H atom nearby moves 1.7 Å, into the empty site, and then has 1 Si at 1.50 Å.", "No run was made at a negative charge, since the search stops where PBEsol shows no level of the defect's own for more electrons, so such a state isn't ruled out.", "HSE06 often makes so wide a gap too narrow, by a few tenths of an eV or, in the widest, by over 2 eV, so levels may lie further from one edge or both than is given, and one just inside the true gap may be missed."]}, "run_times": {"this_property": ["Our DFT code, r²SCAN single point (16 atoms, 48 k-points): 11 s on 4 vCPUs (Intel Xeon Platinum 8488C).", "Our DFT code, HSE06 single point with band energies (16 atoms, 32 k-points, bands at 1 k-point): 38 s on 16 vCPUs (AMD EPYC).", "Our DFT code, r²SCAN single point with band energies (16 atoms, 96 k-points, bands at 4 k-points): 22 s on 4 vCPUs (AMD EPYC).", "Our DFT code, r²SCAN DFPT Γ-point phonons, permittivity and Born charges with their ground state (16 atoms, 48 k-points, further k-points of its own for the field's response): 29 s on 16 vCPUs (AMD EPYC).", "pydefect, finite-size charge corrections, 11 runs: 2 to 6 s each on 4 vCPUs, summing to 40 s.", "Its runs, timed or not, include those on the perfect crystal, and the semilocal search for the defect's structures."]}}